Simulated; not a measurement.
{"material": "amorphous Sm₀.₉Sc₀.₁O₁.₅ on 4H-SiC", "family": "amorphous insulators on GaN and silicon carbide", "design": {"channel": "4H-SiC", "host": "Sm", "guest": "Sc", "share": 0.1, "nitrogen": 0}, "what": "one cell of amorphous Sm₀.₉Sc₀.₁O₁.₅", "formula": "Sc4Sm34O57", "method": "Quenched from the melt with the learned potential PET-MAD, which also gave the vibrations, and relaxed with its cell in r²SCAN (our DFT code). The gap with vibrations is from one snapshot, so its difference from the gap at rest is noisy. A gap is at Γ. It passes over one filled level for every 20 anions, and up to as many empty ones that are spread over fewer than ten atoms. The optical permittivity is from r²SCAN in VASP.", "check_against_measurements": {"summary": "Barriers for holes were compared with 18 photoemission values from three groups, mostly of simple oxides on GaN. A change of insulator within one group's values was 0.63 eV off, against 1.03 eV for predicting no change, but among the metal oxides alone it was hardly better than predicting no change. Barriers for electrons failed the same check (1.6 eV off, no better than no change), and oxynitrides, the interface's own dipole and the other properties are unchecked.", "properties": {"barrier for holes": {"bar": "missed, with an error in a change of 0.63 eV, where 0.5 was allowed and predicting no change gives 1.03", "least_change_taken_as_resolved": "0.65 eV"}}, "failed": {"barrier for electrons": "an error in a change of 1.63 eV, against a bar of 0.50 and 1.60 for predicting no change"}}, "known_limit": "Against 12 measured cases on GaN and SiC, ten of this method's conduction edges were within about 0.8 eV, as often high as low. MgO's was about 3 eV too low, and that of an oxide of Al and Ti 1.5 eV too high. So a change in the barrier for electrons between insulators was no better than predicting none. Where our DFT code holds a lanthanide's 4f shell in the core, it uses pslibrary's PAW files with an added f projector. That projector was set by agreement with VASP, so a repeat in VASP isn't wholly independent.", "caveats": ["The learned potential treated Sm as Y. DFT has Sm with its 4f shell in the core, so the edges leave out any 4f levels.", "By our own rule, a cell is partly crystallised if its cations' strongest Bragg peak is over half a perfect crystal's. Glassy ones have 0.15 to 0.4 of it, and some lie between.", "The hybrid's gaps of these glasses can miss those of real films by about 2 eV either way. Silica's is 9.9 eV against a measured 8.9 (Afanas'ev and Stesmans, 2000), and MgO's barriers on GaN are 2.3 eV for holes and 0.1 for electrons, against a measured 1.2 and 2.8 (Supardan and colleagues, 2019)."], "quench_ps": 13.8, "partly_crystallised": true, "density_g_cm3": 6.721, "optical_permittivity_zz": 3.998, "gap_ev": {"r2scan": 3.5, "hse06": 4.469, "dielectric_dependent_pbe0": 5.197, "dielectric_dependent_pbe0_with_vibrations": 4.825}, "cations": {"Sc": {"anions_around": 5.5, "median_bond_angstrom": 2.118}, "Sm": {"anions_around": 6.0, "median_bond_angstrom": 2.34}}, "largest_force_left_ev_angstrom": 0.017, "structure_from_learned_potential": {"lattice_angstrom": [[11.275, 0.0, 0.0], [0.0, 11.275, 0.0], [0.0, 0.0, 11.275]], "sites_fractional": [["Sm", 0.3377, 0.5164, 0.6798], ["Sm", 0.787, 0.3281, 0.9832], ["O", 0.8027, 0.0786, 0.5739], ["Sc", 0.8858, 0.1275, 0.7577], ["O", 0.9528, 0.2566, 0.88], ["O", 0.1533, 0.9004, 0.5784], ["O", 0.5448, 0.221, 0.5552], ["Sm", 0.9191, 0.5949, 0.0953], ["O", 0.6131, 0.3425, 0.076], ["Sm", 0.9519, 0.3203, 0.2686], ["O", 0.2011, 0.6351, 0.5811], ["O", 0.8967, 0.8369, 0.573], ["Sm", 0.5887, 0.6388, 0.5344], ["O", 0.0293, 0.3688, 0.4703], ["O", 0.8743, 0.1921, 0.1242], ["O", 0.4159, 0.9481, 0.4424], ["O", 0.193, 0.3489, 0.7476], ["O", 0.5039, 0.8454, 0.1856], ["O", 0.3215, 0.4749, 0.2862], ["Sm", 0.4904, 0.2267, 0.1374], ["Sc", 0.1544, 0.2742, 0.5838], ["O", 0.4745, 0.1061, 0.9892], ["Sm", 0.1444, 0.5322, 0.4138], ["O", 0.8876, 0.4872, 0.939], ["Sm", 0.3038, 0.7861, 0.4961], ["O", 0.1289, 0.2514, 0.1695], ["Sm", 0.6679, 0.4528, 0.2557], ["O", 0.9695, 0.8856, 0.3326], ["O", 0.2578, 0.4154, 0.5301], ["Sm", 0.6151, 0.041, 0.8674], ["Sc", 0.863, 0.467, 0.5035], ["Sm", 0.6915, 0.1807, 0.4351], ["Sm", 0.2058, 0.6979, 0.9299], ["Sm", 0.3687, 0.9376, 0.0384], ["O", 0.4427, 0.3668, 0.7966], ["O", 0.4707, 0.7136, 0.3918], ["O", 0.7293, 0.5679, 0.4082], ["Sm", 0.3157, 0.2351, 0.8636], ["O", 0.6783, 0.0322, 0.3085], ["O", 0.5473, 0.586, 0.1274], ["O", 0.2947, 0.1224, 0.7084], ["Sm", 0.9316, 0.8585, 0.9269], ["Sm", 0.9865, 1.0, 0.5107], ["Sm", 0.388, 0.6671, 0.2304], ["O", 0.7488, 0.4639, 0.6353], ["O", 0.6745, 0.8179, 0.4621], ["O", 0.5402, 0.9701, 0.7035], ["Sm", 0.8412, 0.7396, 0.3888], ["O", 0.3116, 0.8636, 0.8611], ["O", 0.0372, 0.1417, 0.6386], ["O", 0.2837, 0.7606, 0.0929], ["O", 0.0531, 0.4935, 0.2297], ["O", 0.0756, 0.7933, 0.811], ["Sm", 0.612, 0.3478, 0.7043], ["Sm", 0.646, 0.7492, 0.0804], ["Sm", 0.4114, 0.3545, 0.437], ["O", 0.794, 0.3347, 0.3875], ["O", 0.3634, 0.337, 0.0427], ["O", 0.7966, 0.7164, 0.9528], ["O", 0.9777, 0.9635, 0.0888], ["O", 0.2201, 0.0872, 0.9474], ["Sm", 0.7247, 0.8992, 0.636], ["Sm", 0.4777, 0.78, 0.7907], ["Sm", 0.1728, 0.9794, 0.7704], ["Sm", 0.7833, 0.5888, 0.7974], ["Sm", 0.1183, 0.832, 0.2003], ["O", 0.5575, 0.8679, 0.949], ["O", 0.4959, 0.4678, 0.5703], ["O", 0.6579, 0.4613, 0.8662], ["O", 0.7154, 0.2088, 0.8184], ["O", 0.6597, 0.72, 0.7057], ["O", 0.7969, 0.72, 0.2], ["O", 0.0029, 0.0271, 0.8503], ["O", 0.7871, 0.967, 0.814], ["Sm", 0.042, 0.1324, 0.0114], ["Sm", 0.0382, 0.7176, 0.6328], ["Sc", 0.5517, 0.887, 0.3502], ["Sm", 0.4944, 0.4716, 0.9614], ["O", 0.3875, 0.613, 0.8645], ["O", 0.5522, 0.2951, 0.3123], ["O", 0.9931, 0.1243, 0.3474], ["O", 0.2406, 0.9875, 0.194], ["O", 0.9676, 0.6133, 0.4649], ["O", 0.4206, 0.7004, 0.6277], ["Sm", 0.1829, 0.1259, 0.3039], ["Sm", 0.038, 0.4297, 0.8323], ["O", 0.9617, 0.5605, 0.7153], ["Sm", 0.8654, 0.0248, 0.2299], ["O", 0.0451, 0.7346, 0.0496], ["Sm", 0.4197, 0.078, 0.5791], ["Sm", 0.2078, 0.4235, 0.1319], ["O", 0.8252, 0.4329, 0.161], ["O", 0.2153, 0.7162, 0.3337], ["O", 0.286, 0.1926, 0.454], ["O", 0.1533, 0.508, 0.9666]]}, "structure_after_r2scan": {"lattice_angstrom": [[11.403, 0.267, -0.342], [0.267, 11.592, 0.358], [-0.342, 0.358, 11.625]], "sites_fractional": [["Sm", 0.3393, 0.519, 0.6793], ["Sm", 0.7969, 0.3205, 0.9911], ["O", 0.7965, 0.0706, 0.553], ["Sc", 0.8975, 0.1303, 0.7769], ["O", 0.9644, 0.2475, 0.8934], ["O", 0.1858, 0.9482, 0.5571], ["O", 0.5365, 0.2155, 0.5573], ["Sm", 0.924, 0.5865, 0.0992], ["O", 0.6243, 0.33, 0.0839], ["Sm", 0.9628, 0.3128, 0.2836], ["O", 0.1974, 0.6462, 0.5739], ["O", 0.8979, 0.8369, 0.5675], ["Sm", 0.5897, 0.6407, 0.5323], ["O", 0.0242, 0.3682, 0.4795], ["O", 0.8907, 0.1908, 0.1334], ["O", 0.3912, 0.9804, 0.4017], ["O", 0.1952, 0.357, 0.7459], ["O", 0.5055, 0.8492, 0.1802], ["O", 0.3256, 0.4861, 0.2921], ["Sm", 0.5177, 0.1996, 0.146], ["Sc", 0.1602, 0.2796, 0.5925], ["O", 0.4809, 0.1079, 0.9774], ["Sm", 0.1369, 0.5365, 0.4141], ["O", 0.8953, 0.4773, 0.95], ["Sm", 0.2956, 0.794, 0.4879], ["O", 0.1448, 0.2384, 0.1925], ["Sm", 0.6645, 0.4482, 0.2532], ["O", 0.9689, 0.8847, 0.336], ["O", 0.2538, 0.4182, 0.5359], ["Sm", 0.6146, 0.0407, 0.8538], ["Sc", 0.8523, 0.4632, 0.4984], ["Sm", 0.6775, 0.1829, 0.4303], ["Sm", 0.2094, 0.6969, 0.9289], ["Sm", 0.3672, 0.9399, 0.0269], ["O", 0.4494, 0.3679, 0.7975], ["O", 0.4623, 0.7397, 0.3907], ["O", 0.7223, 0.5699, 0.4006], ["Sm", 0.3272, 0.2348, 0.8687], ["O", 0.6494, 0.0588, 0.2795], ["O", 0.5458, 0.5853, 0.1261], ["O", 0.2888, 0.1415, 0.703], ["Sm", 0.9255, 0.854, 0.922], ["Sm", 0.9844, 0.0077, 0.5161], ["Sm", 0.3873, 0.6691, 0.2324], ["O", 0.7495, 0.4704, 0.6318], ["O", 0.6676, 0.8325, 0.448], ["O", 0.5348, 0.9641, 0.6955], ["Sm", 0.8367, 0.7447, 0.3865], ["O", 0.3145, 0.8639, 0.8563], ["O", 0.0288, 0.1385, 0.6574], ["O", 0.2813, 0.7672, 0.0896], ["O", 0.0604, 0.4829, 0.2346], ["O", 0.075, 0.8023, 0.8013], ["Sm", 0.6165, 0.3479, 0.7042], ["Sm", 0.6478, 0.7462, 0.0821], ["Sm", 0.4071, 0.3564, 0.4403], ["O", 0.7899, 0.3325, 0.3942], ["O", 0.3746, 0.3251, 0.0487], ["O", 0.7898, 0.7074, 0.9521], ["O", 0.9496, 0.954, 0.0885], ["O", 0.2297, 0.083, 0.9391], ["Sm", 0.7231, 0.9019, 0.6266], ["Sm", 0.4799, 0.7784, 0.7874], ["Sm", 0.1693, 0.9942, 0.7688], ["Sm", 0.7825, 0.5839, 0.803], ["Sm", 0.1016, 0.8278, 0.1926], ["O", 0.561, 0.8717, 0.9432], ["O", 0.4939, 0.4727, 0.5681], ["O", 0.6604, 0.4537, 0.8664], ["O", 0.7277, 0.2057, 0.8205], ["O", 0.6614, 0.722, 0.6969], ["O", 0.8129, 0.7231, 0.1963], ["O", 0.0088, 0.0227, 0.8707], ["O", 0.7909, 0.9705, 0.8006], ["Sm", 0.0611, 0.1119, 0.0372], ["Sm", 0.0314, 0.7048, 0.6402], ["Sc", 0.5335, 0.8985, 0.3383], ["Sm", 0.4966, 0.4628, 0.9655], ["O", 0.3884, 0.613, 0.8601], ["O", 0.5413, 0.3022, 0.3096], ["O", 0.9989, 0.1158, 0.3512], ["O", 0.2028, 0.9888, 0.1685], ["O", 0.9571, 0.6053, 0.4741], ["O", 0.4209, 0.7025, 0.623], ["Sm", 0.1988, 0.0918, 0.3267], ["Sm", 0.0494, 0.4196, 0.8506], ["O", 0.9653, 0.5605, 0.7368], ["Sm", 0.8561, 0.027, 0.2313], ["O", 0.0465, 0.727, 0.0416], ["Sm", 0.4002, 0.0754, 0.573], ["Sm", 0.223, 0.4073, 0.1465], ["O", 0.8272, 0.4288, 0.1676], ["O", 0.2118, 0.7147, 0.3306], ["O", 0.2742, 0.2078, 0.46], ["O", 0.1679, 0.5036, 0.9778]]}, "run_times": ["r²SCAN and HSE06 on the channel's crystal in our DFT code (8 atoms): 8 s on 16 vCPUs (Intel Xeon).", "melt, quench and vibrations of the glass with PET-MAD, 6 runs (95 atoms): 915 to 1,081 s each on 4 vCPUs (AMD EPYC, Intel Xeon).", "r²SCAN relaxation of the glass in our DFT code, 6 runs (95 atoms): 139 to 504 s each on 16 vCPUs (Intel Xeon).", "levels of the glass in our DFT code, once with HSE06 and twice with dielectric-dependent PBE0, 6 runs (95 atoms): 301 to 598 s each on 16 vCPUs (AMD EPYC, Intel Xeon).", "melt and quench of the insulator on the channel with PET-MAD, 10 runs (270 atoms): 989 to 1,342 s each on 16 vCPUs (AMD EPYC).", "r²SCAN relaxation of the stack in our DFT code, 10 runs (366 atoms): 216 to 418 s each on 16 vCPUs (AMD EPYC, Intel Xeon)."]}